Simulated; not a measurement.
{"formula": "BiScTe3", "space_group": "R3m", "property": "point defect", "of": {"defect": "Bi on Sc's site"}, "method": {"name": "HSE06 supercell at one k-point, with the atoms held where r²SCAN+rVV10 left them after a search in PBEsol, and corrected for its size", "program": "VASP 6.6.1, with our DFT code for the band gap and the permittivities, and pydefect 0.10.1 for the correction", "known_error": "This sort of defect wasn't checked systematically, but donors' levels deeper than 0.1 eV were 0.3 eV from measured ones on average, and anion vacancies' 0.5 eV."}, "notes": ["Charges from +2 to 0 were calculated, in a supercell of 50 atoms whose images lie 11.2 Å apart. There, at one mean-value k-point, away from Γ, VASP relaxed ten defect structures with PBEsol, and then, with r²SCAN+rVV10, the best at each charge that the defect held. A relaxation stops, often at its first step in the second functional, once it is predicted to gain under 4 meV more in the first or 8 meV in the second, and that gain is counted. One that runs out of steps may have up to 50 meV left. The size correction (after Kumagai and Oba) uses a static permittivity of 17 to 43 by axis.", "Only the nearest neighbours are listed, so longer bonds may be left out.", "The remaining notes are on the crystal's structure and ground state.", "Without spin–orbit coupling, the gap in r²SCAN+rVV10 of a compound of Pb, Bi or Po can be far wider than the real one, as it is in PbTe and Bi₂Te₃.", "With spin–orbit coupling a gap in r²SCAN+rVV10 is usually too narrow, so it needn't be nearer the real one than the gap without."], "caution": "Some of these results are doubtful; see the notes after them.", "values": {"host_band_gap_eV": 1.29, "stable_charges": [0], "further_charges_may_be_stable": true, "transition_levels": []}, "structure": {"cell": {"a": 4.248, "c": 30.965}, "sites": [["Bi", "3a", 0, 0, 0], ["Sc", "3a", 0, 0, 0.2038], ["Te", "3a", 0, 0, 0.3895], ["Te", "3a", 0, 0, 0.5946], ["Te", "3a", 0, 0, 0.8221]], "relaxed_in": "r²SCAN+rVV10", "starting_structure": "a calculated one, made by putting other elements into a structure from the Materials Project or the Crystallography Open Database and relaxing it with the learned potential PET-OMat"}, "ground_state": {"method": "r²SCAN+rVV10", "program": "our DFT code", "energy_above_hull_meV_per_atom": 23, "magnetic_order": "none"}, "notes_on_the_results": {"notes": ["VASP then ran HSE06 on one of the defect's structures and on the perfect cell, with the atoms held. Those are the states that were stable in r²SCAN or might become so, and the hybrid hasn't tested any other charge. The valence-band top is the perfect cell's highest level, moved by r²SCAN's step from its k-point to the true top, and the gap of 1.3 eV is HSE06's by our DFT code. Spin–orbit coupling is left out, and may narrow that gap by up to about 1 eV.", "The defect is neutral at every Fermi level, with no level found in the gap. No positive state was found to be stable in the gap. No negative state was found to be stable in the gap.", "Counting from the valence-band top, the study from r²SCAN+rVV10's energies, in the same gap, has no level in the gap.", "At a charge of 0, it has 6 Te at 2.96 to 3.26 Å, where Sc had 6 Te at 2.87 to 3.03 Å.", "No run was made at a negative charge, since the search stops where PBEsol shows no level of the defect's own for more electrons, so such a state isn't ruled out."]}, "run_times": {"this_property": ["Our DFT code, r²SCAN single point, 2 runs (5 atoms): 5 s (64 k-points) and 17 s (338 k-points) on 4 vCPUs (Intel Xeon).", "Our DFT code, r²SCAN single point with band energies, 5 runs (5 atoms): from 4 s (121 k-points, bands at 4 k-points) to 8 s (64 k-points, bands at 49 k-points) on 4 vCPUs, summing to 30 s.", "Our DFT code, HSE06 single point with band energies (5 atoms, 100 k-points, bands at 3 k-points): 93 s on 16 vCPUs (AMD EPYC).", "Our DFT code, r²SCAN DFPT Γ-point phonons, permittivity and Born charges with their ground state (5 atoms, 169 k-points, further k-points of its own for the field's response): 38 s on 16 vCPUs (AMD EPYC).", "pydefect, finite-size charge corrections, 5 runs: 2 to 3 s each on 4 vCPUs, summing to 12 s.", "Its runs, timed or not, include those on the perfect crystal, and the semilocal search for the defect's structures."]}}